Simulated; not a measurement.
{"step": "CH2CH2N(CH2)CH2* → CH2CHN(CH2)CH2* + H*", "face": "Ni₂Al₃(10-11)", "about": "Part of a network of reactions for the thermal atomic layer deposition of Ni2Al3 on itself. The slab was cut from the crystal at rev-vdW-DF2's lattice (a = 4.023, c = 4.895 Å), and is 8.5 Å thick, with its lowest 56% of atoms held and Al outermost. In rev-vdW-DF2 it had the lowest surface energy of 27 endings of 9 low-index faces that aren't polar, each in its smallest cell, at chemical potentials midway between those of the film's equilibria with its two neighbouring solids. In rev-vdW-DF2's tests of this slab with Cl, CO and an adatom, a finer k-mesh than the energies' moved an energy of adsorption by up to 0.01 eV (0.9%), a wider cell (where the site was the same) by 0.01 eV (0.9%), and more held layers by 0.04 eV (2.9%), where the percentages are of those energies' mean size.", "method": "Plane-wave PAW DFT in our DFT code. rev-vdW-DF2 made the structures and vibrations, from starts that learned potentials proposed, and r²SCAN+rVV10, optB88-vdW and RPBE are single points on those structures. optB88-vdW is close kin to rev-vdW-DF2, so their agreement shows little, and RPBE has no dispersion, so it binds large fragments too weakly. A star marks what is adsorbed. Each fragment is alone in its cell on a clean face, where a film that grows is crowded and rough. Energies are electronic, with no zero-point energy unless they say so. The slab is Al60Ni30, with its lowest 50 atoms held, in a cell of 1.21 nm² by 25 Å, with a dipole correction. Its k-mesh is 2×2 shifted for structures and 3×3 for energies, which are extrapolated from a Gaussian smearing of 0.2 eV. Each energy had a search for lower electronic states. rev-vdW-DF2's also tested for a magnet, and the other methods have spin only where it found one. Wavenumbers are with the slab held still, so by the reduced mass the stretch of a bond to one of its atoms is too low, by up to about half where that atom is much the lighter. Reactants and products are each at their lowest found, and apart, from runs that aren't among those timed here. Atoms count as bonded within 1.22 times the sum of their covalent radii plus 0.1 Å, and hollows of different stacking aren't told apart.", "search": "The learned potential PET-MAD began 18 scans and 40 guesses with the bonds half made, and refined the lowest, which it also tried at 24 other places. Another learned potential climbed from 32 copies of the lowest tops. DFT tried 3 of the lowest paths, and a lower one may exist. Moves between sites and conformers are taken to be faster than the step. One calculator jumped between all these structures, which is the likely cause of any warning on its trajectory's energy.", "known_errors": ["Against 15 barriers of small molecules on Ru, Rh, Ir and NiAl, derived from measurements (three are those of functionals that match molecular beams, one of them RPBE), the mean absolute error was 0.41 eV (46% of the mean size) in rev-vdW-DF2, 0.50 (55%) in r²SCAN+rVV10, 0.35 (39%) in optB88-vdW and 0.16 (18%) in RPBE. On average rev-vdW-DF2 put the 7 from the gas 0.56 eV (77%) too low, the 5 splittings on the surface 0.29 eV (31%) too low and the 3 recombinations 0.28 eV (22%) too high. In rev-vdW-DF2, 29 differences between them of over 0.2 eV (0.87 on average) were 58% off, and 86% had the right sign. So rev-vdW-DF2 missed our pass mark (0.2 eV and 25%, with differences under 50% off and 85% right in sign). RPBE met it. Trends between faces are barely tested. No measured case had a halogen, a precursor or a large ligand, or was on Mo or a silicide.", "A random 162 steps were searched again on PET-MAD alone, about three times as hard and from another seed. In rev-vdW-DF2 its top was over 0.1 eV lower (about 14% of a typical barrier) in 24, and that much higher in 11. Only 10 of the lower ones were converged saddles that lead to the products, and those were at most 0.5 eV lower.", "As a test of the program alone, VASP made r²SCAN+rVV10 single points on the same structures for 1099 steps of smaller fragments without spin. Its barriers differed from our DFT code's by a mean 0.004 eV (0.6% of their mean size), and by at most 0.03."], "outcome": "The top is a saddle that was converged on DFT's forces, with a negative curvature along its mode. DFT relaxations from its two sides gave the structures before and after it. Those could stop at 0.05 eV/Å, so either may be a shelf and no true minimum.", "top_above_the_reactants_eV": {"rev-vdW-DF2": 0.99, "r²SCAN+rVV10": 1.04, "optB88-vdW": 1.01, "RPBE": 0.99, "range": "0.05 eV, 5% of their mean size (0.05 eV without RPBE)"}, "reaction_energy_eV": {"rev-vdW-DF2": 0.09, "r²SCAN+rVV10": 0.07, "optB88-vdW": 0.07, "RPBE": 0.02, "range": "0.07 eV, of values near zero (0.02 eV without RPBE)", "signs": "too near zero to tell"}, "rates": {"about": "By transition-state theory, at kT/h over the highest in free energy of the top and the two sides, with no tunnelling, diffusion or count of equivalent paths. Where two fragments meet, a constant is per site, and is to be multiplied by both coverages. The adsorbate's atoms vibrate harmonically on a rigid slab, with imaginary modes and those under 50 cm⁻¹ raised to that, which understates the entropy of what is loosely bound.", "°C": [200, 300, 400], "forward": {"rev-vdW-DF2_zero_point_change_to_the_top_eV": -0.15, "rev-vdW-DF2_prefactor_over_the_top_at_300_°C_per_s": "1.0e+13", "log10_rate_constant_per_s": {"rev-vdW-DF2": [4.0, 5.6, 6.8], "r²SCAN+rVV10": [3.5, 5.2, 6.4], "optB88-vdW": [3.7, 5.4, 6.6], "RPBE": [4.0, 5.6, 6.8], "range": [0.5, 0.4, 0.4], "range_without_RPBE": [0.5, 0.4, 0.4]}}, "backward": {"rev-vdW-DF2_zero_point_change_to_the_top_eV": -0.04, "rev-vdW-DF2_prefactor_over_the_top_at_300_°C_per_s": "4.2e+12", "log10_rate_constant_per_s": {"rev-vdW-DF2": [3.4, 5.0, 6.2], "r²SCAN+rVV10": [2.7, 4.5, 5.7], "optB88-vdW": [3.0, 4.7, 5.9], "RPBE": [2.7, 4.5, 5.7], "range": [0.7, 0.5, 0.5], "range_without_RPBE": [0.7, 0.5, 0.5]}}}, "in_rev-vdW-DF2": {"apart": {"CH2CH2N(CH2)CH2*": "C to 1 Al (×3); N to 1 Al", "CH2CHN(CH2)CH2*": "C to 1 Al (×3)", "H*": "H to 1 Al"}, "along_the_path": {"before": {"eV_against_the_top_on_the_structures_mesh": -0.41, "parting_C4–H6_Å": 1.11, "bonded": "C to 1 Al (×3)"}, "top": {"eV_against_the_top_on_the_structures_mesh": 0.0, "parting_C4–H6_Å": 1.62, "bonded": "C to 1 Al (×3); H to 1 Al"}, "after": {"eV_against_the_top_on_the_structures_mesh": -0.3, "parting_C4–H6_Å": 2.65, "bonded": "C to 1 Al (×3); H to 1 Al"}}, "at_the_top": {"bonds_to_the_slab_Å": {"C1–Al(s)": [2.08], "H6–Al(s)": [1.69], "C8–Al(s)": [2.04], "C11–Al(s)": [2.1]}, "own_bonds_Å": {"C1–C4": 1.48, "C4–N7": 1.35, "N7–C8": 1.46, "N7–C11": 1.45}, "bader_charge_e": -2.1, "bader_charges_e": {"C1": -0.54, "C4": 0.48, "N7": -1.1, "C8": -0.26, "C11": -0.23}, "work_function_eV": {"clean": 3.87, "with_it": 3.67}, "largest_move_of_a_slab_atom_Å": 0.31, "wavenumbers_cm-1": "648i 117 131 147 307 353 390 429 450 496 498 586 610 642 665 703 788 837 972 993 1005 1095 1111 1118 1148 1232 1335 1383 1405 1416 1446 1563 2932 2937 2948 2998 3011 3013 3030", "structure_Å": "C1 0.00 0.00 2.30; H2 -0.79 -0.68 2.66; H3 -0.21 1.01 2.69; C4 1.36 -0.44 2.69; H5 1.97 0.16 3.38; H6 2.27 0.34 1.60; N7 1.71 -1.73 2.59; C8 0.76 -2.76 2.19; H9 1.15 -3.72 2.55; H10 -0.20 -2.59 2.71; C11 3.10 -2.06 2.32; H12 3.76 -1.30 2.77; H13 3.35 -3.04 2.75; Al(s) -0.12 0.01 0.22; Al(s) 2.64 0.62 -0.03; Al(s) 0.51 -2.88 0.17; Al(s) 3.34 -2.07 0.23"}}, "run_times": ["a search for a fragment's poses with the learned potential PET-MAD (103 atoms): 1,144 s on 16 vCPUs (Intel Xeon).", "a search for a step's saddles with the learned potential PET-MAD (103 atoms): 947 s on 16 vCPUs (AMD EPYC).", "rev-vdW-DF2 search for a saddle and its ends in our DFT code, with the learned potential PET-MAD choosing the steps (103 atoms): 1,176 s on 16 vCPUs (Intel Xeon).", "rev-vdW-DF2 relaxation of a slab in our DFT code (90 atoms): 31 s on 16 vCPUs (AMD EPYC).", "rev-vdW-DF2 single point on a slab in our DFT code, with a search for lower electronic states, 3 runs (90 to 103 atoms): 43 to 650 s each on 16 vCPUs (AMD EPYC, Intel Xeon).", "r²SCAN+rVV10 single point on a slab in our DFT code, with a search for lower electronic states, 2 runs (90 to 103 atoms): 135 to 140 s each on 16 vCPUs (AMD EPYC).", "optB88-vdW single point on a slab in our DFT code, with a search for lower electronic states, 2 runs (90 to 103 atoms): 32 to 65 s each on 16 vCPUs (AMD EPYC).", "RPBE single point on a slab in our DFT code, with a search for lower electronic states, 2 runs (90 to 103 atoms): 42 to 56 s each on 16 vCPUs (AMD EPYC, Intel Xeon).", "searches for saddles and their ends with a learned potential, and not DFT (103 atoms): 13 s on one shared H100.", "rev-vdW-DF2 force constants of an adsorbate by finite differences in our DFT code, 3 runs (103 atoms): 386 to 527 s each on 16 vCPUs (AMD EPYC, Intel Xeon)."]}